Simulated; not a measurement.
{"formula": "KTlO2", "space_group": "R-3m", "property": "point defect", "of": {"defect": "Ba on K's site"}, "method": {"name": "HSE06 supercell at one k-point, with the atoms held where r²SCAN left them after a search in PBEsol, and corrected for its size", "program": "VASP 6.6.1, with our DFT code for the band gap and the permittivities, and pydefect 0.10.1 for the correction"}, "notes": ["Charges from +1 to −1 were calculated, in a supercell of 64 atoms whose images lie 10.0 Å apart. There, at one mean-value k-point, away from Γ, VASP relaxed nine defect structures with PBEsol, and then, with r²SCAN, the best at each charge that the defect held. A relaxation stops, often at its first step in the second functional, once it is predicted to gain under 4 meV more in the first or 8 meV in the second, and that gain is counted. One that runs out of steps may have up to 50 meV left. The size correction (after Kumagai and Oba) uses a static permittivity of 7.9 to 15.1 by axis.", "Only the nearest neighbours are listed, so longer bonds may be left out.", "A shallow level's depth isn't the hybrid's own, since the model takes its mass and permittivity from the study in r²SCAN.", "The remaining notes are on the crystal's structure and ground state.", "The gap in r²SCAN is typically 20 to 30% too narrow, by our tests."], "caution": "Some of these results are doubtful; see the notes after them.", "values": {"host_band_gap_eV": 2.08, "stable_charges": [1, 0], "further_charges_may_be_stable": true, "transition_levels": [{"charges": "+1/0", "above_valence_band_eV": 2.05, "below_conduction_band_eV": 0.03, "kind": "shallow donor"}]}, "structure": {"cell": {"a": 3.449, "c": 18.302}, "sites": [["K", "3a", 0, 0, 0], ["Tl", "3b", 0, 0, 0.5], ["O", "6c", 0, 0, 0.232]], "relaxed_in": "r²SCAN", "starting_structure": "a calculated one from the Materials Project"}, "ground_state": {"method": "r²SCAN", "program": "our DFT code", "energy_above_hull_meV_per_atom": 0, "magnetic_order": "none"}, "notes_on_the_results": {"notes": ["VASP then ran HSE06 on two of the defect's structures and on the perfect cell, with the atoms held. Those are the states that were stable in r²SCAN or might become so, and the hybrid hasn't tested any other charge. The valence-band top is the perfect cell's highest level, moved by r²SCAN's step from its k-point to the true top, and the gap of 2.1 eV is HSE06's by our DFT code. These values leave out spin–orbit coupling, which narrows the ground state's gap by 0.05 eV.", "As the Fermi level rises through the gap, the defect's charge goes from +1 to 0. (+1/0) is shallow: no deeper state of its electron was found, and a hydrogen-like model with a calculated band mass of 0.32 free-electron masses binds it by roughly 0.03 eV. No negative state was found to be stable in the gap.", "Counting from the valence-band top, the study from r²SCAN's energies, in the same gap, has (+1/0) shallow, about 0.03 eV from the conduction-band bottom by a hydrogen-like model.", "At a charge of +1, it has 6 O at 2.68 Å, where K had 6 O at 2.72 Å.", "In HSE06 some of the charge is in a band at a charge of 0, so that state is left out.", "At a charge of −1 the extra electrons spread widely from each of the search's usual starting structures that settled in PBEsol, whose conduction band lies too low. So three distorted starting structures were relaxed again at a k-point where that band lies 0.45 eV higher. None gave a settled structure with those electrons localised in the gap. A DX centre isn't ruled out.", "These further numbers aren't settled. A state at a charge of 0 isn't counted, since some of the charge is in a band. If it is counted, then by HSE06's own states, at +1 and 0, (+1/0) lies 0.54 eV inside the conduction band. The energy of so spread an electron depends on the cell. At its one k-point, the perfect crystal's lowest empty level lies 0.75 eV above the conduction-band bottom, and the electron gains up to 0.13 eV by exchange with itself."], "on_the_method": {"known_error": "Twenty donors' levels were 0.13 eV from measured ones on average, but the eight deeper than 0.1 eV were 0.3 off and the worst 1.2."}}, "run_times": {"this_property": ["Our DFT code, r²SCAN single point (4 atoms, 196 k-points): 5 s on 4 vCPUs (AMD EPYC).", "Our DFT code, HSE06 single point (4 atoms, 256 k-points): 10 s on 16 vCPUs (AMD EPYC).", "Our DFT code, r²SCAN single point with band energies (4 atoms, 432 k-points, bands at 4 k-points): 5 s on 4 vCPUs (AMD EPYC).", "Our DFT code, r²SCAN DFPT Γ-point phonons, permittivity and Born charges with their ground state (4 atoms, 432 k-points, further k-points of its own for the field's response): 13 s on 16 vCPUs (AMD EPYC).", "pydefect, finite-size charge corrections, 10 runs: 2 s each on 4 vCPUs, summing to 20 s.", "Its runs, timed or not, include those on the perfect crystal, and the semilocal search for the defect's structures."]}}